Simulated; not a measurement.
{"formula": "TlCu2O2", "space_group": "Imma", "property": "magnetic ordering temperature, exchange couplings and magnons", "method": {"name": "r²SCAN+U (U = 3 eV on Cu) fit to collinear orders' energies, with a classical Monte Carlo", "program": "The DFT code and UppASD 6.0.2", "known_error": "Our tests had too few crystals with such spins to give its error."}, "notes": ["These values belong to the calculated collinear order, which may well not be the real one, and another order would have others.", "The couplings are from the energies of collinear orders, with the relaxed crystal held. 15 runs were made, in cells of up to 20 atoms. The k-meshes have 32 to 72 points.", "Without a U, this fit gave KCuF₃ five times its measured temperature, so with spins on Cu its temperatures may be far too high.", "The model leaves out anisotropy, which can hold a collinear order against a small gain.", "The Curie–Weiss temperature is much rougher than an ordering temperature, and can have the wrong sign where couplings compete.", "A coupling's neighbours are the number of such pairs that an atom of its first site has, on average.", "With the same couplings, quantum spins S would have mean-field and Curie–Weiss temperatures (S + 1)/S times as large as these classical ones.", "With a U the couplings and magnons may still be too strong. Classical spins order too low, which can hide that in the temperature.", "An element's sites are numbered as they come in the structure.", "The values leave out spin–orbit coupling.", "The remaining notes are on the crystal's structure and ground state.", "A non-collinear magnetic order, of which none was calculated, may be lower.", "In our tests on ten oxides and oxychlorides of divalent Cu, the gap in r²SCAN with a U missed measured ones by 0.4 eV on average, and was from 1.0 too narrow to 0.4 too wide.", "r²SCAN+U can choose the wrong magnetic order, or give one to a crystal that really has none.", "Where Cu is beyond divalent, the gap and the moments can be false: r²SCAN with a U gave both to LaCuO₃, whose films are paramagnetic metals (Wang et al., arXiv:2504.07369, 2025)."], "caution": "Some of these results are doubtful; see the notes after them.", "values": {"neel_temperature_K": null, "mean_field_temperature_K": null, "curie_weiss_temperature_K": 19, "model_keeps_the_order": false, "magnon_bandwidth_meV": null, "mean_spins_with_what_they_induce_μB": {"Cu2": 1.0}, "chief_couplings": [{"pair": "Cu2–Cu2", "distance_Å": 2.75, "neighbours": 2, "spins": "parallel", "J_meV": 7.2}, {"pair": "Cu2–Cu2", "distance_Å": 5.45, "neighbours": 4, "spins": "half opposed", "J_meV": 0.28}, {"pair": "Cu2–Cu2", "distance_Å": 5.5, "neighbours": 2, "spins": "parallel", "J_meV": -3.64}, {"pair": "Cu2–Cu2", "distance_Å": 6.05, "neighbours": 2, "spins": "opposed", "J_meV": -0.99}, {"pair": "Cu2–Cu2", "distance_Å": 6.1, "neighbours": 4, "spins": "half opposed", "J_meV": 0.05}, {"pair": "Cu2–Cu2", "distance_Å": 6.65, "neighbours": 4, "spins": "opposed", "J_meV": -0.38}]}, "structure": {"cell": {"a": 5.5, "b": 6.05, "c": 9.057}, "sites": [["Tl", "4e", 0, 0.25, 0.6089], ["Cu", "4a", 0, 0, 0], ["Cu", "4c", 0.25, 0.25, 0.25], ["O", "8h", 0, 0.0319, 0.2021]], "relaxed_in": "r²SCAN+U (U = 3 eV on Cu)", "starting_structure": "a measured one from the Crystallography Open Database"}, "ground_state": {"method": "r²SCAN+U", "program": "dft", "energy_above_hull_meV_per_atom": 0, "magnetic_order": "antiferromagnetic"}, "notes_on_the_results": {"notes": ["They are fitted to E = −Σ J e·e over pairs of unit vectors, so a positive J favours parallel spins. There are 7 couplings, out to 6.6 Å, which take in those of longer bonds. Of the couplings, 1 is too small to tell from none, and taken as none. The fit misses the energies by 0.06 meV per spin, where those energies span 17 meV per spin.", "All of one atom's couplings add up to: Cu2 +10.6 meV. In such a sum each counts as positive where it favours this order. In the model, parallel spins lie 2.8 meV per spin above this order, with the structure held.", "Cooled in UppASD, the model ends in a spiral or canted state, 1.5 meV per spin below this order. That gain is 22.4% of the cooled state's energy. In that state the Cu2–Cu2 pairs at 2.75 Å that are parallel in this order have a mean cosine of +0.56, and the Cu2–Cu2 pairs at 5.50 Å that are parallel in this order have a mean cosine of −0.38.", "In a classical Monte Carlo (UppASD) the cooled state orders at 16 K, against 53 K in mean field. Since that state isn't the collinear order that was calculated, neither of its temperatures is given as a value. In one direction its order has next to no stiffness, since its layers or chains are hardly coupled or since couplings cancel, and a lone layer or chain of such spins never quite orders. So the Monte Carlo's figure is only an estimate: the temperature at which the order spreads across the finite sample that was simulated, or across one of its layers. Whether and where the real crystal orders would depend on its anisotropy and on quantum fluctuations, which are left out."]}, "run_times": {"this_property": ["r²SCAN+U single point, 14 runs (spin-polarised): from 10 s (10 atoms, 72 k-points) to 43 s (20 atoms, 32 k-points) on 4 vCPUs (AMD EPYC), summing to 6.6 min.", "r²SCAN+U single point (20 atoms, 32 k-points, spin-polarised): 15 s on 16 vCPUs (AMD EPYC).", "UppASD, classical Heisenberg Monte Carlo temperature scan with the model's ground state (4 spins and 36 couplings per cell, supercells of some thousands of spins): 49 s on 16 vCPUs (AMD EPYC).", "Together these used 43 vCPU-minutes."]}}